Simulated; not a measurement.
{"defect": "Cl in place of O", "place": "1.6 Å from the electrode's outer plane at interface 1", "stack": "amorphous HfO₂ between W(110) electrodes with 6.2 more O per nm²", "series": ["Cl in place of O, in a stack of amorphous HfO₂ between W(110) electrodes with 6.2 more O per nm², by its depth", "Impurities in place of O at interface 1, in a stack of amorphous HfO₂ between W(110) electrodes with 6.2 more O per nm², by the element", "Cl in place of O at the interface, for amorphous HfO₂ between electrodes, by the electrode"], "model": "The clean cell has 250 atoms and an area of 114 Å², with sides of 10.4 and 11.0 Å. It repeats the electrode and the oxide with no vacuum, so it's a shorted capacitor with two interfaces, whose outer planes of metal are 19.9 Å apart. The electrode is 5 atomic planes of bcc W(110). It has r²SCAN's lattice. The oxide has 7 O atoms beyond its formula for each interface. So thin a glass lies partly in layers along the electrodes. The learned potential PET-MAD melted the oxide and cooled it over 19 ps to its bulk's density, with springs that kept the electrode whole and the layers from mixing. r²SCAN took the lowest of 3 such stacks, tried 28 local disturbances on it (none of the last round lowered it by over 0.06 eV), and relaxed its atoms and period. It is one model, and a real interface has many structures. A barrier comes from a straight line through the oxide's inner potentials, extended towards the metal, though in a glass they can bend. ", "method": "Plane-wave PAW DFT, with waves that fade out about a cutoff of 510 eV and end at 561, a shifted 2×2×1 k-mesh and 0.2 eV of Gaussian smearing, extrapolated to none. The meta-GGA r²SCAN relaxed all the atoms. The screened hybrid HSE06, the meta-GGA LAK and the GGA PBEsol are single points on its structures. Each functional's last run had a search for lower electronic states, and a free spin unless a note says otherwise. A hybrid gives the oxide the widest gap of these, and is the least suited to the metal. The learned potential PET-MAD relaxed 11 starts at this site. r²SCAN relaxed 3 of the resulting forms. Before r²SCAN's lowest form was chosen, another learned potential relaxed 64 distortions of the best so far, and r²SCAN relaxed 3 of the new forms that it gave. The lattice is the clean stack's. Every formation energy includes r²SCAN's step to a 4×4×1 mesh, which is +0.08 eV. The oxide's band edges are its bulk's in the same functional, lined up by the potential at its inner atoms. A glass's lie in the tails of its bands. The cell is neutral, so any charge on the defect comes from the electrodes, whose Fermi level sets it. Every value is for this cell's 8.8 × 10¹³ defects per cm², with no correction to a lone defect. Inside the oxide that density favours smaller charges, lowers a positive defect's levels and raises a negative one's. No value has vibrations or temperature.", "known_errors": "Against 10 measured barriers for electrons, in stacks with stoichiometric interfaces, HSE06 was 1.34 eV off on average (42% of their size), mostly too low. That failed our check, as it did no better between like cases than predicting no change. Against 8 measured barriers for electrons, in stacks with oxidised interfaces, HSE06 was 0.80 eV off on average (25% of their size), mostly too low. That failed our check, as it did no better between like cases than predicting no change. A defect's shift of the barrier had the measured sign in 9 of 9 cases in HSE06, as a median over sites, though 7 of those medians were under 0.1 eV. No formation energy or size of a shift was checked. Where this model's barriers differ from a real gate's, a defect inside the oxide can take another charge there, and its energy differs by about its charge times that. In r²SCAN, doubling the cell's area (at one k-point) lowered the formation energies of charged defects inside the oxide by 0.07 to 0.21 eV in HfO₂ (four cases, averaging 3.5% of their mean size) and by 0.4 to 0.5 eV in SiO₂ (three, 23%). It moved two in amorphous Al₂O₃ by −0.1 and +0.7 eV, the second of which had rebuilt the small cell's glass, and two at an interface by up to 0.06 eV. A harder search, from other random starts, agreed within 0.02 eV in 22 of 23 sampled cases, and lowered one O vacancy in a glass by 1.4 eV (23%). Both used only PET-MAD. Further starts from another learned potential lowered 5 of 50 cases by over 0.1 eV, by a median of 0.4 eV (19%) and up to 4.8, and the method says whether this case had those. No search annealed, so a lower form can still be missed, above all in a glass.", "notes": ["In r²SCAN the bonding also changed over 5 Å from the defect (W79–O134), which is particular to this model, and the bands' shifts include that dipole."], "conventions": "A formation energy exchanges atoms with Cl₂ molecules and O₂ molecules. Edges and peaks count from the Fermi level, and the near atoms' places from the defect, with z rising through the oxide from interface 1 to 2. The barrier runs from the Fermi level to the oxide's conduction edge. The bands' shift fades towards a far electrode because the two are shorted. The barrier's shift follows that of the bands back to the nearer interface, and a positive one raises the electrode's effective work function. A peak is one in the density of Kohn–Sham states on the oxide's atoms near the defect, between −5 and +2.8 eV, and isn't a charge transition level. An orbital of both spins that lay wholly on those atoms would count as two states.", "the_site_in_the_clean_stack_in_r²SCAN": [{"atom": "O97", "bonds_angstrom": ["W 2.04", "Hf 2.05", "W 2.06"], "bader_charge": -1.27}], "formation_energy_eV": {"HSE06": 4.84, "LAK": 5.17, "r²SCAN": 4.74, "PBEsol": 4.29}, "shift_of_that_barrier_eV": {"HSE06": -0.13, "LAK": -0.12, "r²SCAN": -0.11, "PBEsol": -0.1}, "agreement_of_the_functionals": {"formation_energy": "the same sign in all, with a spread of 0.88 eV, or 18% of its mean size", "shift_of_the_barrier": "the same sign in all, with a spread of 0.03 eV, or 26% of its mean size"}, "relaxed_structure": {"r²SCAN": {"bonds_angstrom": {"Cl251": {"W70": 2.36, "W67": 2.36, "Hf94": 2.46, "Hf95": 2.86}}, "new_bonds_between_host_atoms_angstrom": {"Hf94–O107": 2.68, "O125–Hf146": 2.68}, "broken_bonds_angstrom": {"W70–O175": 3.03, "W78–O241": 2.94, "W79–O134": 2.83}, "largest_move_of_a_host_atom_angstrom": {"within 5 Å": 0.45, "beyond": 0.46}, "near_atoms_angstrom": {"Cl251": [0.0, 0.0, 0.0], "W70": [0.22, -1.39, -1.89], "W67": [0.02, 1.68, -1.66], "O242": [-0.9, -0.41, 2.24], "Hf94": [1.28, -0.88, 1.91], "O140": [-2.6, 0.77, 0.09], "O124": [2.65, -0.51, 0.34], "O177": [-0.11, 2.8, 0.22], "Hf95": [-0.52, 1.96, 2.02], "O175": [-2.11, -1.96, -0.03], "O131": [1.28, 1.09, 2.47], "O141": [0.6, -2.72, 1.27], "W71": [-2.59, -0.63, -1.6], "W66": [2.68, 0.84, -1.53], "Hf101": [-2.85, -0.86, 1.52], "W69": [2.82, -1.86, -1.61], "W80": [-2.8, 2.11, -1.55]}}}, "other_minima_without_the_electronic_search": {"r²SCAN": [{"eV_higher": 0.04, "bonded_to": "three W and two Hf"}, {"eV_higher": 0.1, "bonded_to": "three W and two Hf"}, {"eV_higher": 0.22, "bonded_to": "three W and two Hf"}, {"eV_higher": 0.4, "bonded_to": "two Hf and two W"}, {"eV_higher": 0.45, "bonded_to": "two W and one Hf"}]}, "electrons": {"HSE06": {"oxide_edges_nearest_the_defect_in_the_clean_stack_eV": {"valence": -4.11}, "those_edges_as_the_layer_of_defects_shifts_them_eV": {"valence": -4.15, "conduction": 1.4}, "peaks_that_it_adds_in_that_gap": "none found", "bader_electrons_gained_by_the_electrode": 0.61, "bader_charges": {"Cl251": -0.71, "W70": 0.16, "W67": 0.39, "Hf94": 2.68, "Hf95": 2.75}, "their_changes_from_the_clean_stack": {"W70": -0.28, "W67": -0.32, "Hf94": -0.02, "Hf95": -0.01}, "spin_on_the_near_atoms_muB": 0.0, "shift_of_the_oxide's_bands_eV_by_distance_from_that_interface": {"5 Å": -0.06, "7 Å": -0.07, "10 Å": -0.07, "13 Å": -0.03, "16 Å": -0.01}}, "LAK": {"oxide_edges_nearest_the_defect_in_the_clean_stack_eV": {"valence": -3.47}, "those_edges_as_the_layer_of_defects_shifts_them_eV": {"valence": -3.51}, "peaks_that_it_adds_in_that_gap": "none found", "bader_electrons_gained_by_the_electrode": 0.59, "bader_charges": {"Cl251": -0.75, "W70": 0.17, "W67": 0.4, "Hf94": 2.69, "Hf95": 2.75}, "their_changes_from_the_clean_stack": {"W70": -0.26, "W67": -0.31, "Hf94": -0.02, "Hf95": -0.01}, "spin_on_the_near_atoms_muB": 0.0, "shift_of_the_oxide's_bands_eV_by_distance_from_that_interface": {"5 Å": -0.06, "7 Å": -0.06, "10 Å": -0.06, "13 Å": -0.03, "16 Å": -0.01}}, "r²SCAN": {"oxide_edges_nearest_the_defect_in_the_clean_stack_eV": {"valence": -3.37}, "those_edges_as_the_layer_of_defects_shifts_them_eV": {"valence": -3.4, "conduction": 1.05}, "peaks_that_it_adds_in_that_gap": "none found", "bader_electrons_gained_by_the_electrode": 0.6, "bader_charges": {"Cl251": -0.71, "W70": 0.15, "W67": 0.4, "Hf94": 2.63, "Hf95": 2.7}, "their_changes_from_the_clean_stack": {"W70": -0.27, "W67": -0.31, "Hf94": -0.02, "Hf95": -0.01}, "spin_on_the_near_atoms_muB": 0.0, "shift_of_the_oxide's_bands_eV_by_distance_from_that_interface": {"5 Å": -0.05, "7 Å": -0.06, "10 Å": -0.06, "13 Å": -0.03, "16 Å": -0.01}}, "PBEsol": {"oxide_edges_nearest_the_defect_in_the_clean_stack_eV": {"valence": -3.04}, "those_edges_as_the_layer_of_defects_shifts_them_eV": {"valence": -3.06, "conduction": 0.83}, "peaks_that_it_adds_in_that_gap": "none found", "bader_electrons_gained_by_the_electrode": 0.58, "bader_charges": {"Cl251": -0.67, "W70": 0.15, "W67": 0.39, "Hf94": 2.51, "Hf95": 2.58}, "their_changes_from_the_clean_stack": {"W70": -0.27, "W67": -0.3, "Hf94": -0.02, "Hf95": -0.01}, "spin_on_the_near_atoms_muB": 0.0, "shift_of_the_oxide's_bands_eV_by_distance_from_that_interface": {"5 Å": -0.05, "7 Å": -0.05, "10 Å": -0.05, "13 Å": -0.02, "16 Å": -0.01}}}, "run_times": ["search of the defect's forms with the learned potential PET-MAD (250 atoms): 269 s on 16 vCPUs (AMD EPYC).", "relaxation with r²SCAN, 7 runs (250 atoms): 175 to 1,897 s each on 16 vCPUs (AMD EPYC, AMD EPYC 9755, Intel Xeon).", "single point with r²SCAN, 3 runs (250 atoms): 482 to 2,281 s each on 32 vCPUs (AMD EPYC, Intel Xeon).", "relaxations with a learned potential, and not DFT (250 atoms): 12 s on one shared H100.", "single point with r²SCAN (250 atoms): 20 s on one H100.", "relaxation with r²SCAN (250 atoms): 23 s on one H100.", "single point with HSE06, 2 runs (250 atoms): 222 to 291 s each on one H100.", "single point with HSE06, with no result as it stopped with an error: 2 s on one H100.", "run in the DFT code that needed a larger machine (250 atoms): 4,669 s on 60 vCPUs (Intel Xeon).", "single point with LAK (250 atoms): 974 s on 32 vCPUs (AMD EPYC).", "single point with LAK (250 atoms): 92 s on one H100.", "single point with PBEsol (250 atoms): 487 s on 32 vCPUs (AMD EPYC).", "single point with PBEsol (250 atoms): 37 s on one H100."]}